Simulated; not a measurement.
{"step": "In–H → bare In + H in a nearby bond, in a cell of charge +1", "site": "a dangling bond on In, backed by two As and one O", "place": "0.7 Å into the InAs from interface 2, the lower cation-terminated (001) face of InAs under Al₂O₃", "stack": "Al₂O₃ on In-terminated InAs(001)", "series": ["H that leaves one passivated site, to end in a nearby bond (at H112, a dangling bond on In, backed by two As and one O) in a stack of Al₂O₃ on In-terminated InAs(001), by the charge", "the step X–H → bare X + H in a nearby bond, in a cell of charge +1 (X is the site's own atom), at the dangling bonds in a stack of Al₂O₃ on In-terminated InAs(001)"], "model": "The clean cell has 256 atoms and is 12.2 × 12.2 Å in the plane. It repeats 16 Å of InAs and 13 Å of amorphous Al₂O₃, with no vacuum. The cell is a periodic stack of 16 Å of InAs(001), at its own r²SCAN lattice in the plane, and 13 Å of amorphous Al₂O₃, of about 3.2 g/cm³. The channel's two faces have 34 In–O and 2 In–H bonds. The film has just enough oxygen to close every shell. The learned potentials NEP89 and PET-MAD melted the film and cooled it over about 140 ps, with restraints that kept the faces' chosen bonds, the layers and a small dipole, and kept it from crystallising. It was chosen from several such quenches for a clean gap and a weak field in the channel, in r²SCAN. r²SCAN made and undid 24 defects in it, to let it settle, and relaxed its atoms and its period. A real interface has many local structures, and this is only one model.", "method": "Plane-wave PAW DFT in our DFT code, with waves that fade out about a cutoff of 510 eV and end at 561, the one k-point (¼, ¼, ¼) and 0.01 eV of Gaussian smearing. A model of springs sketched routes for this step, with its possible partners and the sides from which they meet. PET-MAD and another learned potential followed those, and proposed 2 routes. The meta-GGA r²SCAN took a single point at each one's top, and relaxed the ends of each, with all atoms free in a fixed lattice. It ran a climbing-image nudged elastic band of five inner images on 2 of them, and the one with about the lowest top is given, with a preference for the named bonds and for low ends. That path dipped under an end, so it was run again from the dip. The screened hybrid HSE06 then relaxed that route's ends and band again. The values in the double range-separated hybrid HISS are single points on HSE06's structures. A charge's periodic images are removed by this study's own solution of Komsa and Pasquarello's model for layered dielectrics. A band edge is the bulk's in the same functional, lined up by the potential in its layer. Every functional's start, top and end were solved with a search for lower electronic states. This is one step at one site of one model, and another mechanism can be lower. The energies have no vibrations, tunnelling or temperature.", "known_errors": "Against 10 measured activation energies of H₂'s reaction with dangling bonds and of the H's loss, with zero-point terms, HSE06 was 0.35 eV off on average (16% of their size). That missed our marks, but beat predicting no change between like cases. The others' mean misses were: HISS 0.36 eV (17%), r²SCAN 0.39 eV (18%). At the Si and Ge of a channel, its barriers counted from H₂ in the gas were on average 0.33 eV too low (21%), and its energies to free an H atom 0.48 eV too high (18%). Some of the measured barriers count from H₂ dissolved in the oxide, which could move that first error by 0.1 eV (6%) either way. Those are all in Si, SiGe, SiC or SiO₂, and no other material's, passivant's or step's energy was checked. This stack's HSE06 barrier for holes from InAs into amorphous Al₂O₃, as a mean over its interfaces, is 0.59 eV (22%) under the median of 2 laboratories' measurements. This stack's HSE06 barrier for electrons from the valence edge of InAs into amorphous Al₂O₃, as a mean over its interfaces, is 0.10 eV (3%) under the median of 2 laboratories' measurements. In 162 cases drawn at random, a wider search from another seed found a top over 0.1 eV lower in r²SCAN for 11, by up to 1.05 eV (65% of its barrier). In 124 cases, VASP's r²SCAN barrier on the same structures differed by 0.01 eV on average (0.9%).", "notes": ["In HSE06 In8 doesn't end bare, but bonded to O202 too.", "In HSE06 and r²SCAN an atom over 5 Å away moves by over 0.4 Å between the ends, so the energies may include a change in the stack itself.", "In HSE06, HISS and r²SCAN the start has a hole in the stack's own bands, or on atoms further from the site. Its energy then may depend on this thin cell, so no barrier or reaction energy uses it."], "conventions": "The reaction energy is the end's less the start's. Each is this route's own local minimum, with the reactants or the products side by side, and their lowest form can lie well under it. Atoms keep their numbers in the clean stack, but for added ones and the site's own H, which follow those, and z runs across the layers. Each near atom is given in one periodic image, so a bond may cross the cell's edge. An IAO charge is an atom's charge in our DFT code's intrinsic atomic orbitals. This thin cell's gap is wider than the bulk's, so it can hold a carrier on atoms that it would leave in a thick layer.", "bonds_in_HSE06": {"broken": ["In1–O138", "In8–As13", "O140–Al224", "Al192–O212", "O198–Al232", "O202–Al248"], "formed": ["In6–O109", "In8–O202", "As13–H257", "Al156–O198", "O181–Al245", "Al224–O235"]}, "reverse_barrier_eV": {"HSE06": 1.08, "HISS": 1.06, "r²SCAN": 1.04}, "eV over the neutral passivated site alone and a hole at the valence edge of InAs": {"top": {"HSE06": 0.68, "HISS": 0.69, "r²SCAN": 0.77}, "end": {"HSE06": -0.41, "HISS": -0.37, "r²SCAN": -0.27}}, "paths": {"HSE06": {"distance_along_it_angstrom": [0.0, 0.78, 1.66, 2.84, 3.99, 5.17, 6.44], "uncorrected_energy_eV": [0.0, 0.19, 0.3, -0.08, -0.48, -0.66, -0.77], "lengths_angstrom": {"In1–O138": [2.23, 2.26, 2.34, 2.54, 3.13, 3.34, 3.4], "In5–H257": [4.14, 3.46, 2.98, 2.83, 3.07, 3.13, 3.13], "In6–O109": [2.93, 2.89, 2.76, 2.52, 2.46, 2.43, 2.45], "In8–As13": [2.62, 2.69, 3.05, 3.41, 3.63, 3.68, 3.69], "In8–O202": [3.29, 3.23, 2.68, 2.16, 2.15, 2.17, 2.17], "In8–H257": [1.7, 1.7, 1.7, 1.75, 2.06, 2.13, 2.14], "As13–H257": [3.54, 3.12, 2.71, 2.15, 1.57, 1.55, 1.55], "O140–Al224": [2.0, 2.02, 2.03, 2.05, 2.07, 2.39, 3.05], "Al156–O198": [2.74, 2.75, 2.76, 2.75, 2.7, 2.0, 1.98], "O181–Al245": [3.03, 3.04, 3.05, 3.03, 2.96, 2.52, 2.14], "Al192–O212": [2.17, 2.22, 2.25, 2.26, 2.27, 2.41, 2.5], "O198–Al232": [2.07, 2.06, 2.05, 2.08, 2.17, 2.93, 3.04], "O202–Al248": [1.96, 1.97, 2.19, 2.92, 3.04, 3.08, 3.1], "Al224–O235": [3.19, 3.17, 3.16, 3.14, 3.13, 2.91, 2.13]}}, "r²SCAN": {"distance_along_it_angstrom": [0.0, 0.88, 1.64, 2.82, 4.23, 5.33, 6.63], "uncorrected_energy_eV": [0.0, 0.14, 0.37, -0.01, -0.42, -0.55, -0.66], "lengths_angstrom": {"In1–O138": [2.24, 2.28, 2.37, 2.56, 3.2, 3.29, 3.36], "In5–H257": [4.14, 3.46, 3.01, 2.83, 3.12, 3.13, 3.13], "In6–O109": [2.74, 2.66, 2.58, 2.42, 2.39, 2.39, 2.4], "In8–As13": [2.62, 2.66, 2.96, 3.4, 3.63, 3.65, 3.66], "In8–O202": [3.28, 3.16, 2.67, 2.17, 2.15, 2.17, 2.17], "In8–H257": [1.7, 1.69, 1.71, 1.74, 2.06, 2.08, 2.1], "As13–H257": [3.54, 3.22, 2.78, 2.27, 1.57, 1.57, 1.57], "O140–Al224": [2.0, 2.01, 2.02, 2.04, 2.06, 2.38, 3.05], "Al156–O198": [2.73, 2.74, 2.75, 2.75, 2.68, 2.0, 1.98], "O181–Al245": [3.01, 3.03, 3.04, 3.02, 2.92, 2.51, 2.15], "Al192–O212": [2.17, 2.21, 2.24, 2.26, 2.28, 2.42, 2.51], "O198–Al232": [2.07, 2.06, 2.05, 2.08, 2.19, 2.92, 3.02], "O202–Al248": [1.96, 2.0, 2.23, 2.95, 3.07, 3.09, 3.11], "Al224–O235": [3.19, 3.18, 3.16, 3.15, 3.13, 2.92, 2.12]}}}, "hydrogen's_vibrations_in_r²SCAN": {"moving_atoms_with_all_others_held": ["H257"], "harmonic_modes_per_cm": {"start": [484, 618, 1888], "top": [379, 476, 1740], "end": [495, 555, 1607]}, "note": "The top's unstable mode needs atoms that are held here, so it isn't among these, and the top's zero-point term keeps a mode too many.", "zero_point_energy_to_add_eV": {"barrier": {"H": -0.025, "D": -0.017}, "reverse_barrier": {"H": -0.004, "D": -0.003}, "reaction_energy": {"H": -0.021, "D": -0.015}}}, "rates": {"about": "Estimates as (kT/h) exp(−barrier/kT), with any zero-point term above, and with no entropy or tunnelling. They are for atoms that already lie as at that end, so the supply of a reactant isn't in them. A barrier under 0.15 eV has none, nor has a path with no top between its ends, or an end that is held or that lies over a dip. The isotope ratio is from the harmonic partition functions of the modes above. An error of 0.1 eV is a factor of 18 at 125 °C, and of 6 at 400 °C.", "reverse at 125 °C": {"log10_per_second": {"HSE06": -0.7, "HISS": -0.4, "r²SCAN": -0.2}, "spread_in_decades": 0.5, "rate_over_that_with_D_for_every_moving_H": 1.0}, "reverse at 400 °C": {"log10_per_second": {"HSE06": 5.1, "HISS": 5.2, "r²SCAN": 5.4}, "spread_in_decades": 0.3, "rate_over_that_with_D_for_every_moving_H": 1.0}}, "electrons_in_HSE06": {"gap of InAs, eV": 0.25, "start": {"iao_charges": {"H257": -0.14, "In8": 0.57, "In5": 0.81, "As13": -0.28}, "hirshfeld_spins": {"As41": 0.03, "As42": 0.03, "As59": 0.03, "As80": 0.03}}, "top": {"iao_charges": {"H257": -0.08, "In8": 0.71, "In5": 0.8, "As13": -0.15}, "hirshfeld_spins": {"As13": 0.53, "In8": 0.08}, "localised orbitals over the valence edge of InAs": [{"eV": 0.32, "spin": "down", "filling": 0.0, "largest_shares": {"As13": 0.43, "H257": 0.1}}]}, "end": {"iao_charges": {"H257": -0.02, "In8": 0.81, "In5": 0.81, "As13": -0.12}, "hirshfeld_spins": {"In8": 0.35, "As13": 0.12, "As16": 0.1}, "localised orbitals over the valence edge of InAs": [{"eV": 0.32, "spin": "up", "filling": 1.0, "largest_shares": {"In8": 0.25, "As16": 0.12, "H257": 0.1, "As13": 0.09}}]}}, "ends_in_HSE06": {"start": [{"atom": "H257", "bonds_angstrom": {"In8": 1.698}}, {"atom": "In8", "bonds_angstrom": {"H257": 1.698, "O103": 2.124, "As16": 2.605, "As13": 2.616}, "bond_angles_degrees": [88.8, 105.4, 106.5, 108.4, 119.9, 128.0]}, {"atom": "In5", "bonds_angstrom": {"O109": 2.008, "O102": 2.184, "As13": 2.594, "As10": 2.634}, "bond_angles_degrees": [97.6, 98.4, 111.0, 111.4, 115.5, 121.7]}, {"atom": "As13", "bonds_angstrom": {"In23": 2.584, "In5": 2.594, "In8": 2.616, "In22": 2.617}, "bond_angles_degrees": [102.9, 107.1, 108.1, 108.4, 109.2, 120.4]}], "end": [{"atom": "H257", "bonds_angstrom": {"As13": 1.551, "In8": 2.137}, "bond_angles_degrees": [176.0]}, {"atom": "In8", "bonds_angstrom": {"H257": 2.137, "O103": 2.165, "O202": 2.171, "As16": 2.858}, "bond_angles_degrees": [78.6, 78.8, 79.9, 110.4, 133.3, 147.9]}, {"atom": "In5", "bonds_angstrom": {"O109": 2.054, "O102": 2.191, "As10": 2.587, "As13": 2.611}, "bond_angles_degrees": [95.0, 95.1, 109.5, 114.8, 115.4, 121.4]}, {"atom": "As13", "bonds_angstrom": {"H257": 1.551, "In23": 2.611, "In5": 2.611, "In22": 2.611}, "bond_angles_degrees": [93.9, 103.8, 106.3, 111.4, 113.6, 122.9]}]}, "near_atoms_in_HSE06_angstrom": {"start": {"H257": [1.14, 0.39, -0.49], "In8": [0.81, 1.23, 0.95], "O165": [-0.75, 0.0, -2.43], "O138": [2.08, -1.75, -0.67], "As13": [-0.58, -0.33, 2.52], "In5": [-1.98, -1.9, 0.99], "O102": [-2.99, -0.37, -0.2], "Al183": [-2.34, -0.59, -1.83], "Al139": [0.72, -2.83, -0.99], "O109": [-0.45, -2.98, 0.26], "O202": [0.75, 2.47, -2.1], "O103": [0.02, 3.1, 0.34], "Al122": [-0.68, 1.77, -2.83], "Al182": [2.91, -0.6, -1.74], "O242": [3.41, 1.08, -1.54], "O124": [-2.36, -2.39, -1.89], "O218": [2.07, -0.48, -3.26], "As16": [2.5, 2.5, 2.47], "Al160": [2.45, 2.27, -2.57], "Al248": [1.11, 3.93, -0.84], "In22": [1.03, -1.99, 3.74], "In23": [-2.22, 1.14, 3.87], "In1": [3.94, -2.58, 0.2], "O201": [2.73, 3.8, -1.66], "O198": [0.46, -0.28, -5.07], "In6": [1.13, -5.32, 1.02], "Al232": [2.44, 0.35, -5.0], "As10": [-3.72, -3.42, 2.24], "Al156": [-0.94, -2.45, -5.99], "O181": [-4.17, -1.93, -5.66], "Al245": [5.71, -0.05, -5.24], "O140": [-4.99, 5.77, -5.0], "Al224": [-3.93, 6.02, -6.68], "O212": [-5.56, 2.72, -9.31], "O235": [-4.58, -5.39, -9.69], "Al192": [-4.97, 1.49, -10.99]}, "top, those over 0.1 Å from the start": {"H257": [0.0, 0.0, 0.0], "In8": [0.81, 1.37, 0.62], "O138": [2.01, -1.57, -0.63], "As13": [-0.62, -0.46, 2.6], "O202": [0.81, 2.27, -1.91], "O103": [0.03, 3.27, 0.35], "As16": [2.45, 2.41, 2.33], "Al248": [1.17, 4.1, -0.75], "In22": [1.11, -2.04, 3.8], "In6": [1.11, -5.21, 1.0]}, "end, those over 0.1 Å from the start": {"H257": [0.03, 0.11, 1.52], "In8": [0.89, 1.27, -0.06], "O165": [-0.85, -0.13, -2.46], "O138": [1.5, -1.14, -0.87], "As13": [-0.69, -0.68, 2.64], "In5": [-2.04, -2.16, 0.97], "O102": [-2.92, -0.48, -0.12], "Al183": [-2.39, -0.73, -1.79], "Al139": [0.64, -2.67, -1.05], "O109": [-0.4, -3.17, 0.25], "O202": [0.91, 1.77, -2.17], "O103": [0.17, 3.31, 0.03], "Al122": [-0.67, 1.62, -2.91], "Al182": [2.83, -0.61, -1.84], "O124": [-2.48, -2.51, -1.81], "O218": [2.12, -0.53, -3.47], "As16": [2.32, 2.27, 2.2], "Al160": [2.54, 2.24, -2.65], "Al248": [1.34, 4.43, -0.64], "In22": [1.15, -2.05, 3.87], "In1": [4.32, -2.6, 0.35], "O201": [2.53, 3.81, -1.78], "O198": [-0.04, -0.73, -5.08], "In6": [1.09, -5.0, 0.92], "Al232": [2.83, 0.26, -5.05], "As10": [-3.74, -3.61, 2.28], "Al156": [-0.99, -2.26, -5.89], "O181": [-4.59, -1.6, -5.63], "Al245": [5.96, -0.31, -5.32], "O140": [-5.4, 5.8, -4.66], "Al224": [-3.95, 6.36, -7.29], "O212": [-5.64, 2.84, -9.11], "O235": [-4.53, -5.58, -9.32]}}, "other_routes_in_r²SCAN": ["Its top lies 0.00 eV over the given one's."], "run_times": ["r²SCAN relaxation in our DFT code (256 atoms): 126 s on 16 vCPUs (AMD EPYC).", "r²SCAN single point with a search for lower states in our DFT code, 4 runs (256 atoms): 139 to 414 s each on 32 vCPUs (AMD EPYC, Intel Xeon).", "sketches of the reaction's routes from a model of springs: 4 s on 2 vCPUs (AMD EPYC).", "searches for saddles and their ends with a learned potential, and not DFT (256 atoms): 14 s on one shared H100.", "r²SCAN single point in our DFT code, 2 runs (256 atoms): 145 to 345 s each on 16 vCPUs (AMD EPYC, Intel Xeon).", "r²SCAN relaxation of a reaction's end in our DFT code, 6 runs (256 atoms): 266 to 1,217 s each on 16 vCPUs (AMD EPYC, AMD EPYC 9755, Intel Xeon, Intel Xeon 6975P-C).", "search of the reaction's routes with the learned potential PET-MAD (256 atoms): 677 s on 16 vCPUs (AMD EPYC).", "r²SCAN elastic band in our DFT code, 3 runs (256 atoms): 4,128 to 5,030 s each on 32 vCPUs (AMD EPYC, Intel Xeon).", "HSE06 relaxation in our DFT code (256 atoms): 28 s on one H100.", "HSE06 single point with a search for lower states in our DFT code (256 atoms): 52 s on one H200.", "HSE06 relaxation of a reaction's end in our DFT code, 2 runs (256 atoms): 570 to 711 s each on 32 vCPUs (AMD EPYC, Intel Xeon).", "HSE06 elastic band in our DFT code (256 atoms): 375 s on one H100.", "HSE06 single point with a search for lower states in our DFT code, 3 runs (256 atoms): 54 to 67 s each on one H100.", "HISS single point with a search for lower states in our DFT code, 3 runs (256 atoms): 63 to 81 s each on one H100.", "HISS single point with a search for lower states in our DFT code (256 atoms): 79 s on one H200.", "r²SCAN displacements of hydrogen in our DFT code, 3 runs (256 atoms): 747 to 1,247 s each on 16 vCPUs (Intel Xeon, Intel Xeon 6975P-C)."]}